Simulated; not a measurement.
{"formula": "CrPd6Te", "space_group": "P4/mmm", "property": "magnetic moments under pressure", "method": {"name": "r²SCAN, from cells of slightly less and more volume with the shape and atoms relaxed, at 0 K", "program": "dft", "known_error": "In our tests of r²SCAN on three strongly magnetic metals, the net moment's fall with pressure was within 12% of the measured one in two of them, but three times too small in YFe₂, and in 29 crystals whose d ln m/d ln V was 1 or more, another meta-GGA found no magnetic order in half, and typically differed by a factor of two in the rest."}, "notes": ["The values leave out spin–orbit coupling.", "The remaining notes are on the crystal's structure and ground state.", "r²SCAN can give a metal moments that are too large, or that the real one lacks, and can choose the wrong order."], "structure": {"cell": {"a": 3.977, "c": 7.948}, "sites": [["Cr", "1a", 0, 0, 0], ["Pd", "1c", 0.5, 0.5, 0], ["Pd", "1d", 0.5, 0.5, 0.5], ["Pd", "4i", 0, 0.5, 0.2397], ["Te", "1b", 0, 0, 0.5]], "relaxed_in": "r²SCAN", "starting_structure": "a calculated one from the Alexandria database"}, "values": {"log_moment_slope_with_log_volume": 0.5, "hydrostatic_bulk_modulus_GPa": 156}, "ground_state": {"method": "r²SCAN", "program": "dft", "energy_above_hull_meV_per_atom": 52, "magnetic_order": "antiferromagnetic"}, "notes_on_the_results": {"notes": ["With 2% less and more volume (steps of 0.02 in ln V), and the shape and atoms relaxed, in the same magnetic order, the pressure changes by +3.28 and −2.95 GPa, which is a bulk modulus of 156 GPa. Each 1% of volume changes a by 0.32% and c by 0.37%.", "The integral of the spin density's size, which is 0.51 μB per atom, changes by −1.00% when squeezed and by +0.98% when stretched, so d ln m/d ln V is 0.50."]}, "run_times": {"this_property": ["r²SCAN relaxation in a fixed cell, 7 runs (16 atoms, 392 k-points, spin-polarised): from 24 s (2 steps) to 48 s (1 step) on 16 vCPUs, summing to 3.9 min."]}}